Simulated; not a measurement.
{"formula": "CeY2PuO8", "space_group": "Pmmm", "property": "band gap", "method": {"name": "HSE06, without phonons or spin–orbit coupling", "program": "dft", "known_error": "We have no test on such magnets, and in our tests on four magnetic dioxides of actinides HSE06 missed the measured gap by 0.3 eV on average."}, "notes": ["Whether the gap is direct is judged in the zone of the magnetic cell, which is twice as large as the crystal's primitive cell and folds its bands.", "Spin–orbit coupling, which is left out, splits a partly filled f shell, and may change this gap markedly.", "The remaining notes are on the crystal's structure and ground state.", "A partly filled 5f shell has several states in r²SCAN, and a calculation can end in one that is up to 0.1 eV per atom above the lowest, with another gap and another ranking of the magnetic orders.", "r²SCAN puts the filled 5f levels of plutonium too high and the empty ones too low, so the real gap may be much wider than r²SCAN's, as it was by 1.5 to 2 eV in our tests of three dioxides.", "r²SCAN can choose the wrong magnetic order, or give one to a crystal that really has none."], "caution": "The crystal's structure or ground state is in some doubt; see the notes after the results.", "values": {"band_gap_eV": 1.62, "gap_type": "direct", "least_direct_gap_eV": 1.62, "band_gap_with_spin_orbit_eV": null}, "structure": {"cell": {"a": 3.807, "b": 5.345, "c": 7.479}, "sites": [["Ce", "1a", 0, 0, 0], ["Y", "2t", 0.5, 0.5, 0.253], ["Pu", "1c", 0, 0, 0.5], ["O", "2o", 0.5, 0.2486, 0], ["O", "2p", 0.5, 0.2305, 0.5], ["O", "4u", 0, 0.2402, 0.2703]], "relaxed_in": "r²SCAN", "starting_structure": "a calculated one from the Alexandria database"}, "ground_state": {"method": "r²SCAN", "program": "dft", "energy_above_hull_meV_per_atom": 52, "band_gap_eV": 0.5, "band_gap_with_spin_orbit_eV": 0.46, "magnetic_order": "antiferromagnetic", "kind_of_order_is_decided_in_this_method": false}, "notes_on_the_results": {"notes": ["HSE06 with spin–orbit coupling isn't set up here for magnets. The change that the coupling makes in r²SCAN would leave a gap of 1.58 eV, but what it does to this partly filled shell there needn't hold in HSE06.", "The remaining notes are on the crystal's structure and ground state.", "The ground state's moments on plutonium are the spins alone, without the orbital moments that spin–orbit coupling brings. The real moments on plutonium, and their order, may be quite different, or they may vanish.", "The magnetic order is undecided, since the lowest states are too close to rank with confidence.", "The gap depends on the order: in r²SCAN and on the same k-points, another state, with a net moment of 2.0 μB per formula unit, has a gap that is 0.14 eV narrower."]}, "run_times": {"this_property": ["HSE06 single point with band energies, 2 runs (24 atoms, 30 k-points, bands at 6 k-points, spin-polarised): 11 to 28 min each on 16 vCPUs (Intel Xeon).", "PBEsol+U single point, 6 runs (24 atoms, 8 k-points, spin-polarised): 33 to 49 s each on 4 vCPUs (Intel Xeon), summing to 4.0 min.", "PBEsol+U search for the lowest filling of the orbitals (24 atoms, 8 k-points, spin-polarised, light settings): 2.3 min on 4 vCPUs (Intel Xeon).", "Together these used 11 vCPU-hours."]}}